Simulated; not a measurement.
{"formula": "NaNO2", "space_group": "Imm2", "property": "the optical frequencies, with the atoms that move in each", "method": {"name": "lattice dynamics at Γ, starting from the crystal as relaxed in revPBE", "program": "our DFT code", "run_in": "revPBE", "as_run": ["Our DFT code calculated the vibrations at Γ by perturbation theory in revPBE, for the relaxed crystal."], "in_general": "The harmonic frequencies at the zone centre of the primitive cell are calculated in the ground state's own method and magnetic order, for a metal or an insulator. They leave out the longitudinal shift, anharmonicity and the rest of the zone, so they can't show that a crystal is stable. Against 15 or more crystals' measurements, r²SCAN's and HSE06's highest frequency was typically 2 or 3% off, more if soft. Our DFT code gives the force constants, or VASP the forces on displaced atoms, from which our own scripts take them. The scripts impose the crystal's symmetry and the acoustic sum rule, and find the modes."}, "notes": ["Our DFT code calculated the vibrations at Γ by perturbation theory in revPBE, for the relaxed crystal."], "values": {"lowest_optical_vibration_at_Γ_in_cm⁻¹": 103, "highest_vibration_at_Γ_without_the_longitudinal_shift_in_cm⁻¹": 1300}, "structure": {"cell": {"a": 3.821, "b": 5.578, "c": 5.737}, "sites": [["Na", "2a", 0, 0, 0], ["N", "2a", 0, 0, 0.4636], ["O", "4d", 0, 0.1918, 0.5835]], "relaxed_in": "revPBE", "starting_structure": "a measured one from the Crystallography Open Database"}, "notes_on_the_results": {"notes": ["Optical vibrations at Γ in cm⁻¹, each with the element that has the largest share of its kinetic energy: 103 (100% O), 104 (66% Na), 132 (62% Na), 154 (92% O), 172 (67% Na), 247 (62% N), 800 (83% O), 1176 (64% N), 1300 (53% N). In a polar crystal these are the transverse frequencies.", "Each element's frequency in cm⁻¹, if one of its atoms moved in every primitive cell, all in step, with the other atoms held, as a root mean square over sites and directions: Na 116, N 803 and O 561. That leaves out the forces between an atom and its own copies, the nearest 3.8 Å away, so an atom that moved alone could be far faster. The root mean square of all the frequencies at Γ, with the three acoustic ones as zero, is 568 cm⁻¹."]}, "run_times": {"this_calculation": ["Our DFT code, revPBE DFPT Γ-point phonons with their ground state (4 atoms, 256 k-points): 15 s on 4 vCPUs (AMD EPYC)."]}}